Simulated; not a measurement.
{"step": "Ge• + H₂ → Ge–H + H", "site": "a dangling bond on Ge, backed by three Ge", "place": "1.5 Å into the Ge from interface 2, Ge(001) under GeO₂", "stack": "GeO₂ on Ge(001)", "series": ["a molecule that passivates one dangling bond and frees an H atom (at H101, a dangling bond on Ge, backed by three Ge) in a stack of GeO₂ on Ge(001), by the molecule", "the step X• + H₂ → X–H + H (X is the site's own atom), at the dangling bonds in a stack of GeO₂ on Ge(001)"], "model": "The clean cell has 193 atoms and is 11.4 × 11.4 Å in the plane. It repeats 18 Å of Ge and 11 Å of amorphous GeO₂, with no vacuum. In the plane the Ge has r²SCAN's lattice constant (a = 5.677 Å). The film is one small, fully bonded network of about 3.6 g/cm³, which stands in for the glass. The channel's atoms with one, two and three bonds to O number 4, 4 and 0 at interface 1, and 1, 4 and 3 at interface 2. The cell is one of 48 networks that were annealed by switching bonds under a model of springs, with six H atoms on chosen sorts of site. The learned potential PET-MAD relaxed the lowest, and r²SCAN chose among eight for a low energy, a clean gap, a small field in the channel and a usual density. The cell was aged until 47 anneals and pushes with PET-MAD proposed nothing that r²SCAN put 0.01 eV lower. r²SCAN then relaxed its atoms and its period. A real interface has many local structures, and this is only one.", "method": "Plane-wave PAW DFT in our DFT code, with waves that fade out about a cutoff of 510 eV and end at 561, the one k-point (¼, ¼, ¼) and 0.01 eV of Gaussian smearing. A model of springs sketched routes for this step, with its possible partners and the sides from which they meet. A learned potential followed those, and proposed 4 routes. The meta-GGA r²SCAN took a single point at each one's top, and relaxed the ends of each, with all atoms free in a fixed lattice. It ran a climbing-image nudged elastic band of five inner images on 2 of them, and the one with about the lowest top is given, with a preference for the named bonds and for low ends. The screened hybrid HSE06 then relaxed that route's ends and band again. The values in the double range-separated hybrid HISS and the long-range corrected hybrid LC-ωPBE are single points on HSE06's structures. The values in r²SCAN+rVV10 and the GGA RPBE are single points on r²SCAN's structures. The periodic images of each stage's fitted dipole are removed by this study's own model of layered dielectrics. Every functional's start, top and end were solved with a search for lower electronic states. This is one step at one site of one model, and another mechanism can be lower. The energies have no vibrations, tunnelling or temperature.", "known_errors": "Against 10 measured activation energies of H₂'s reaction with dangling bonds and of the H's loss, with zero-point terms, HSE06 was 0.35 eV off on average (16% of their size). That missed our marks, but beat predicting no change between like cases. The others' mean misses were: HISS 0.36 eV (17%), r²SCAN 0.39 eV (18%). At the Si and Ge of a channel, its barriers counted from H₂ in the gas were on average 0.33 eV too low (21%), and its energies to free an H atom 0.48 eV too high (18%). Some of the measured barriers count from H₂ dissolved in the oxide, which could move that first error by 0.1 eV (6%) either way. Those are all in Si, SiGe, SiC or SiO₂, and no other material's, passivant's or step's energy was checked. In 162 cases drawn at random, a wider search from another seed found a top over 0.1 eV lower in r²SCAN for 11, by up to 1.05 eV (65% of its barrier). In 124 cases, VASP's r²SCAN barrier on the same structures differed by 0.01 eV on average (0.9%). A site alone was relaxed once from the clean stack's structure, with no search for lower forms. ", "notes": ["In HSE06 and r²SCAN the H that is given off ends bonded to Ge11, and not as a free atom.", "In r²SCAN another route's start, with the reactants placed otherwise, lies 0.29 eV under this one's, so the barrier from there is that much higher.", "In r²SCAN, r²SCAN+rVV10 and RPBE the end has a hole in the stack's own bands, or on atoms further from the site. Its energy then may depend on this thin cell, so no barrier or reaction energy uses it."], "conventions": "The reaction energy is the end's less the start's. Each is this route's own local minimum, with the reactants or the products side by side, and their lowest form can lie well under it. Atoms keep their numbers in the clean stack, but for added ones and the site's own H, which follow those, and z runs across the layers. Each near atom is given in one periodic image, so a bond may cross the cell's edge. An IAO charge is an atom's charge in our DFT code's intrinsic atomic orbitals.", "bonds_in_HSE06": {"broken": ["Ge11–Ge19", "H194–H195"], "formed": ["Ge6–H194", "Ge11–H195"]}, "barrier_eV": {"HSE06": 0.8, "HISS": 0.95, "LC-ωPBE": 1.11, "r²SCAN": 0.77, "r²SCAN+rVV10": 0.78, "RPBE": 0.71}, "reverse_barrier_eV": {"HSE06": 0.12, "HISS": 0.2, "LC-ωPBE": 0.36}, "reaction_energy_eV": {"HSE06": 0.69, "HISS": 0.75, "LC-ωPBE": 0.75}, "eV over the neutral dangling bond alone and H₂ in the gas": {"start": {"HSE06": 0.32, "HISS": 0.25, "LC-ωPBE": 0.24, "r²SCAN": 0.24, "r²SCAN+rVV10": 0.13, "RPBE": 0.63}, "top": {"HSE06": 1.12, "HISS": 1.2, "LC-ωPBE": 1.35, "r²SCAN": 1.01, "r²SCAN+rVV10": 0.92, "RPBE": 1.34}, "end": {"HSE06": 1.01, "HISS": 1.0, "LC-ωPBE": 1.0}}, "eV over the neutral passivated site alone and a free H atom": {"start": {"HSE06": -1.14, "HISS": -1.09, "LC-ωPBE": -0.97, "r²SCAN": -1.33, "r²SCAN+rVV10": -1.41, "RPBE": -1.16}, "top": {"HSE06": -0.33, "HISS": -0.14, "LC-ωPBE": 0.14, "r²SCAN": -0.56, "r²SCAN+rVV10": -0.62, "RPBE": -0.45}, "end": {"HSE06": -0.45, "HISS": -0.34, "LC-ωPBE": -0.22}}, "reaction_energy_between_the_separated_parts_eV": {"HSE06": 1.45, "HISS": 1.34, "LC-ωPBE": 1.22, "r²SCAN": 1.57, "r²SCAN+rVV10": 1.54, "RPBE": 1.79}, "agreement_of_the_functionals": {"spread_of_the_barrier": "0.40 eV, or 50% of HSE06's barrier", "all_give_the_reaction_energy_one_sign": true}, "paths": {"HSE06": {"distance_along_it_angstrom": [0.0, 0.89, 1.74, 2.73, 3.41, 4.25, 5.1], "uncorrected_energy_eV": [0.0, 0.03, 0.08, 0.21, 0.35, 0.8, 0.69], "lengths_angstrom": {"Ge6–H194": [2.71, 2.53, 2.43, 2.32, 2.17, 1.63, 1.52], "Ge11–Ge19": [2.49, 2.49, 2.49, 2.48, 2.47, 2.62, 2.87], "Ge11–H195": [4.48, 3.84, 3.3, 2.63, 2.39, 1.77, 1.59], "H194–H195": [0.74, 0.75, 0.75, 0.75, 0.76, 1.15, 1.92]}}, "r²SCAN": {"distance_along_it_angstrom": [0.0, 0.85, 1.66, 2.67, 3.49, 4.25, 5.06], "uncorrected_energy_eV": [0.0, 0.03, 0.08, 0.22, 0.41, 0.77, 0.69], "lengths_angstrom": {"Ge6–H194": [2.71, 2.55, 2.44, 2.29, 2.08, 1.61, 1.52], "Ge11–Ge19": [2.49, 2.49, 2.49, 2.48, 2.48, 2.66, 2.87], "Ge11–H195": [4.49, 3.88, 3.35, 2.72, 2.38, 1.74, 1.59], "H194–H195": [0.74, 0.75, 0.75, 0.75, 0.77, 1.18, 1.93]}}}, "hydrogen's_vibrations_in_r²SCAN": {"moving_atoms_with_all_others_held": ["H194", "H195"], "harmonic_modes_per_cm": {"start": [239, 288, 352, 448, 512, 4353], "top": ["705i", 456, 630, 760, 906, 1621], "end": [480, 543, 581, 605, 1750, 2130], "H₂ in the gas": [4437]}, "zero_point_energy_to_add_eV": {"barrier": {"H": -0.113, "D": -0.08}, "top_over_H₂_in_the_gas": {"H": 0.0, "D": 0.0}, "reverse_barrier": {"H": -0.106, "D": -0.075}, "reaction_energy": {"H": -0.006, "D": -0.005}}}, "rates": {"about": "Estimates as (kT/h) exp(−barrier/kT), with any zero-point term above, and with no entropy or tunnelling. They are for atoms that already lie as at that end, so the supply of a reactant isn't in them. A barrier under 0.15 eV has none, nor has a path with no top between its ends, or an end that is held or that lies over a dip. The isotope ratio is from the harmonic partition functions of the modes above. An error of 0.1 eV is a factor of 18 at 125 °C, and of 6 at 400 °C.", "forward at 125 °C": {"log10_per_second": {"HSE06": 4.2, "HISS": 2.3, "LC-ωPBE": 0.3, "r²SCAN": 4.6, "r²SCAN+rVV10": 4.5, "RPBE": 5.4}, "spread_in_decades": 5.1, "rate_over_that_with_D_for_every_moving_H": 4.4}, "forward at 400 °C": {"log10_per_second": {"HSE06": 8.0, "HISS": 6.9, "LC-ωPBE": 5.7, "r²SCAN": 8.2, "r²SCAN+rVV10": 8.2, "RPBE": 8.7}, "spread_in_decades": 3.0, "rate_over_that_with_D_for_every_moving_H": 2.8}, "reverse at 125 °C": {"log10_per_second": {"LC-ωPBE": 9.7}, "rate_over_that_with_D_for_every_moving_H": 2.8}, "reverse at 400 °C": {"log10_per_second": {"LC-ωPBE": 11.2}, "rate_over_that_with_D_for_every_moving_H": 1.9}}, "electrons_in_HSE06": {"gap of Ge, eV": 0.67, "start": {"iao_charges": {"H194": -0.04, "H195": 0.05, "Ge6": -0.07}, "hirshfeld_spins": {"Ge6": 0.54}, "localised orbitals over the valence edge of Ge": [{"eV": 0.57, "spin": "down", "filling": 0.0, "largest_shares": {"Ge6": 0.36, "Ge9": 0.06}}]}, "top": {"iao_charges": {"H194": -0.02, "H195": -0.02, "Ge6": -0.02}, "hirshfeld_spins": {"H195": 0.13, "Ge6": 0.12, "Ge19": 0.12, "Ge3": 0.11}, "localised orbitals over the valence edge of Ge": [{"eV": -0.2, "spin": "up", "filling": 1.0, "largest_shares": {"Ge19": 0.11, "H195": 0.11, "Ge3": 0.09, "Ge6": 0.06}}, {"eV": 0.49, "spin": "down", "filling": 0.0, "largest_shares": {"H195": 0.13, "Ge19": 0.1, "Ge3": 0.09, "Ge6": 0.07}}]}, "end": {"iao_charges": {"H194": -0.02, "H195": -0.05, "Ge6": -0.03}, "hirshfeld_spins": {"Ge19": 0.28, "H195": 0.09, "Ge3": 0.08, "Ge11": 0.05}, "localised orbitals over the valence edge of Ge": [{"eV": 0.26, "spin": "down", "filling": 0.0, "largest_shares": {"Ge19": 0.21, "H195": 0.09, "Ge3": 0.07, "Ge11": 0.04}}]}}, "ends_in_HSE06": {"start": [{"atom": "H194", "bonds_angstrom": {"H195": 0.745}}, {"atom": "H195", "bonds_angstrom": {"H194": 0.745}}, {"atom": "Ge6", "bonds_angstrom": {"Ge16": 2.419, "Ge100": 2.433, "Ge9": 2.437}, "bond_angles_degrees": [107.7, 110.2, 118.5]}], "end": [{"atom": "H194", "bonds_angstrom": {"Ge6": 1.524}}, {"atom": "H195", "bonds_angstrom": {"Ge11": 1.592}}, {"atom": "Ge6", "bonds_angstrom": {"H194": 1.524, "Ge100": 2.415, "Ge9": 2.422, "Ge16": 2.429}, "bond_angles_degrees": [102.6, 103.6, 108.2, 108.4, 111.4, 121.5]}]}, "near_atoms_in_HSE06_angstrom": {"start": {"H195": [-1.84, -0.04, -2.39], "H194": [-1.54, -0.51, -1.9], "Ge11": [0.41, 1.61, 1.1], "Ge3": [2.25, 0.63, -0.26], "Ge6": [-0.92, -2.41, -0.07], "Ge24": [-0.91, 0.27, 2.72], "Ge8": [-1.36, 2.73, -0.21], "O174": [-2.65, 1.59, -0.7], "Ge16": [-2.35, -1.16, 1.43], "Ge128": [1.51, 0.2, -2.69], "O168": [0.63, -1.32, -2.9], "O178": [0.27, 1.34, -3.2], "Ge12": [3.15, -1.15, 1.23], "Ge7": [-3.69, 0.35, 0.09], "Ge17": [1.76, -2.59, 2.66], "Ge9": [0.41, -4.02, 1.19], "Ge19": [1.74, 3.1, 2.59], "Ge100": [-2.3, -3.23, -1.9], "Ge116": [-0.37, -2.1, -4.12], "O176": [-3.69, -2.26, -2.38], "O149": [-1.29, -3.37, -3.33], "Ge111": [-4.69, -1.0, -1.68], "O191": [-2.86, 1.23, -4.14], "O153": [-1.54, -1.13, -5.0], "O160": [-2.93, -4.85, -1.59], "O173": [-5.15, 0.16, -2.9], "Ge113": [-4.5, 1.6, -3.63], "Ge110": [-2.35, 0.32, -5.55]}, "top, those over 0.1 Å from the start": {"H195": [0.0, 0.0, 0.0], "H194": [-0.16, -1.08, -0.36], "Ge11": [0.35, 1.46, 0.94], "Ge3": [2.39, 0.71, -0.33], "O174": [-2.62, 1.47, -0.77], "Ge16": [-2.42, -1.22, 1.5], "O176": [-3.51, -2.05, -2.47], "O160": [-3.01, -4.74, -1.6], "O173": [-5.21, 0.23, -2.82]}, "end, those over 0.1 Å from the start": {"H195": [-0.33, 0.19, -0.07], "H194": [0.1, -1.59, -0.64], "Ge11": [0.25, 1.37, 0.82], "Ge3": [2.37, 0.7, -0.31], "Ge6": [-0.94, -2.51, -0.02], "Ge8": [-1.44, 2.74, -0.31], "O174": [-2.7, 1.56, -0.79], "O176": [-3.5, -2.06, -2.44], "O160": [-3.05, -4.77, -1.62]}}, "other_routes_in_r²SCAN": ["Its top lies 0.12 eV over the given one's."], "run_times": ["r²SCAN relaxation in our DFT code (193 atoms): 119 s on 16 vCPUs (AMD EPYC).", "r²SCAN single point with a search for lower states in our DFT code, 5 runs (192 to 194 atoms): 159 to 579 s each on 16 vCPUs (AMD EPYC, Intel Xeon).", "sketches of the reaction's routes from a model of springs: 3 s on 2 vCPUs (Intel Xeon).", "searches for saddles and their ends with a learned potential, and not DFT (194 atoms): 41 s on one shared H100.", "r²SCAN single point in our DFT code, 4 runs (194 atoms): 101 to 140 s each on 16 vCPUs (AMD EPYC, Intel Xeon).", "r²SCAN relaxation of a reaction's end in our DFT code, 9 runs (192 to 194 atoms): 213 to 834 s each on 16 vCPUs (AMD EPYC, Intel Xeon).", "r²SCAN elastic band in our DFT code, 2 runs (194 atoms): 2,210 to 2,576 s each on 32 vCPUs (AMD EPYC, Intel Xeon).", "HSE06 relaxation in our DFT code (193 atoms): 317 s on 32 vCPUs (AMD EPYC).", "HSE06 single point with a search for lower states in our DFT code (193 atoms): 48 s on one H200.", "HSE06 relaxation of a reaction's end in our DFT code, 2 runs (194 atoms): 24 s each on one H200.", "HSE06 elastic band in our DFT code (194 atoms): 250 s on one H200.", "HSE06 single point with a search for lower states in our DFT code, 2 runs (192 to 194 atoms): 762 to 880 s each on 32 vCPUs (AMD EPYC).", "HSE06 single point with a search for lower states in our DFT code, 2 runs (194 atoms): 53 to 54 s each on one H100.", "HSE06 relaxation of a reaction's end in our DFT code (192 atoms): 30 s on one H100.", "HISS single point with a search for lower states in our DFT code, 2 runs (192 to 194 atoms): 1,303 to 2,407 s each on 32 vCPUs (AMD EPYC, Intel Xeon).", "HISS single point with a search for lower states in our DFT code (193 atoms): 60 s on one H200.", "HISS single point with a search for lower states in our DFT code, 2 runs (194 atoms): 60 to 70 s each on one H100.", "RPBE single point with a search for lower states in our DFT code, 5 runs (192 to 194 atoms): 150 to 226 s each on 16 vCPUs (AMD EPYC, Intel Xeon).", "r²SCAN+rVV10 single point with a search for lower states in our DFT code, 5 runs (192 to 194 atoms): 238 to 311 s each on 16 vCPUs (AMD EPYC).", "LC-ωPBE single point with a search for lower states in our DFT code, 3 runs (192 to 194 atoms): 2,566 to 3,483 s each on 32 vCPUs (AMD EPYC, Intel Xeon).", "LC-ωPBE single point with a search for lower states in our DFT code (193 atoms): 115 s on one H200.", "LC-ωPBE single point with a search for lower states in our DFT code (194 atoms): 109 s on one H100.", "r²SCAN displacements of hydrogen in our DFT code, 3 runs (194 atoms): 837 to 1,070 s each on 16 vCPUs (AMD EPYC, Intel Xeon)."]}